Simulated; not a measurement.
{"material": "amorphous Al₀.₅Y₀.₅O₀.₉₁N₀.₃₉ on GaN", "family": "amorphous insulators on GaN and silicon carbide", "design": {"channel": "GaN", "host": "Al", "guest": "Y", "share": 0.5, "nitrogen": 0.3}, "what": "one cell of amorphous Al₀.₅Y₀.₅O₀.₉₁N₀.₃₉", "formula": "Al25Y25N20O45", "method": "Quenched from the melt with the learned potential PET-MAD, which also gave the vibrations, and relaxed with its cell in r²SCAN (our DFT code). The gap with vibrations is from one snapshot, so its difference from the gap at rest is noisy. A gap is at Γ. It passes over one filled level for every 20 anions, and up to as many empty ones that are spread over fewer than ten atoms. The optical permittivity is from r²SCAN in VASP.", "check_against_measurements": {"summary": "Barriers for holes were compared with 18 photoemission values from three groups, mostly of simple oxides on GaN. A change of insulator within one group's values was 0.63 eV off, against 1.03 eV for predicting no change, but among the metal oxides alone it was hardly better than predicting no change. Barriers for electrons failed the same check (1.6 eV off, no better than no change), and oxynitrides, the interface's own dipole and the other properties are unchecked.", "properties": {"barrier for holes": {"bar": "missed, with an error in a change of 0.63 eV, where 0.5 was allowed and predicting no change gives 1.03", "least_change_taken_as_resolved": "0.65 eV"}}, "failed": {"barrier for electrons": "an error in a change of 1.63 eV, against a bar of 0.50 and 1.60 for predicting no change"}}, "known_limit": "Against 12 measured cases on GaN and SiC, ten of this method's conduction edges were within about 0.8 eV, as often high as low. MgO's was about 3 eV too low, and that of an oxide of Al and Ti 1.5 eV too high. So a change in the barrier for electrons between insulators was no better than predicting none.", "caveats": ["By our own rule, a cell is partly crystallised if its cations' strongest Bragg peak is over half a perfect crystal's. Glassy ones have 0.15 to 0.4 of it, and some lie between.", "The hybrid's gaps of these glasses can miss those of real films by about 2 eV either way. Silica's is 9.9 eV against a measured 8.9 (Afanas'ev and Stesmans, 2000), and MgO's barriers on GaN are 2.3 eV for holes and 0.1 for electrons, against a measured 1.2 and 2.8 (Supardan and colleagues, 2019)."], "quench_ps": 13.8, "partly_crystallised": false, "density_g_cm3": 4.134, "optical_permittivity_zz": 3.907, "gap_ev": {"r2scan": 3.287, "hse06": 4.046, "dielectric_dependent_pbe0": 4.818, "dielectric_dependent_pbe0_with_vibrations": 4.807}, "cations": {"Al": {"anions_around": 4.04, "median_bond_angstrom": 1.813}, "Y": {"anions_around": 6.4, "median_bond_angstrom": 2.342}}, "largest_force_left_ev_angstrom": 0.035, "structure_from_learned_potential": {"lattice_angstrom": [[11.584, 0.0, 0.0], [0.0, 11.584, 0.0], [0.0, 0.0, 11.584]], "sites_fractional": [["N", 0.8139, 0.9791, 0.3654], ["Al", 0.081, 0.9647, 0.3131], ["N", 0.063, 0.3532, 0.174], ["N", 0.4272, 0.6002, 0.0249], ["Al", 0.8438, 0.0233, 0.5204], ["O", 0.2015, 0.7078, 0.3282], ["Y", 0.5949, 0.6619, 0.4045], ["Y", 0.0739, 0.8708, 0.6532], ["Y", 0.4832, 0.5557, 0.8387], ["Y", 0.54, 0.2391, 0.5389], ["O", 0.3794, 0.8246, 0.086], ["Al", 0.3422, 0.0219, 0.3081], ["O", 0.9336, 0.1373, 0.5673], ["Y", 0.291, 0.9981, 0.0383], ["O", 0.1574, 0.6251, 0.1259], ["Y", 0.9966, 0.2057, 0.0682], ["Al", 0.1166, 0.8349, 0.9132], ["Y", 0.3343, 0.0382, 0.7195], ["N", 0.4366, 0.907, 0.3724], ["Y", 0.8338, 0.7417, 0.888], ["N", 0.3438, 0.1784, 0.3289], ["N", 0.3586, 0.4443, 0.2288], ["Y", 0.3444, 0.633, 0.2108], ["O", 0.9916, 0.4827, 0.4179], ["O", 0.2522, 0.1948, 0.0531], ["Y", 0.1697, 0.5537, 0.4789], ["O", 0.6734, 0.8034, 0.5179], ["N", 0.4154, 0.0818, 0.9026], ["Y", 0.1174, 0.5948, 0.7572], ["N", 0.1639, 0.9821, 0.884], ["O", 0.8941, 0.5141, 0.2365], ["Y", 0.7155, 0.3035, 0.0199], ["N", 0.8853, 0.3694, 0.7163], ["O", 0.8648, 0.6304, 0.0373], ["O", 0.117, 0.8476, 0.0686], ["O", 0.5667, 0.6182, 0.6402], ["O", 0.517, 0.7184, 0.2378], ["Al", 0.8162, 0.7704, 0.5713], ["Y", 0.0223, 0.5116, 0.062], ["N", 0.8688, 0.2678, 0.3417], ["Y", 0.2392, 0.2973, 0.2089], ["Al", 0.8674, 0.5855, 0.3765], ["Al", 0.3395, 0.2211, 0.9258], ["N", 0.9959, 0.8318, 0.2531], ["Al", 0.5282, 0.3245, 0.7916], ["Al", 0.1155, 0.1152, 0.8194], ["Y", 0.7274, 0.9958, 0.0303], ["O", 0.773, 0.6978, 0.2676], ["O", 0.0673, 0.4617, 0.8835], ["O", 0.1219, 0.6987, 0.5866], ["N", 0.3185, 0.5824, 0.6993], ["Al", 0.4007, 0.4479, 0.3799], ["O", 0.8884, 0.9045, 0.012], ["O", 0.0083, 0.7748, 0.8162], ["Al", 0.0819, 0.0956, 0.5347], ["Al", 0.9888, 0.922, 0.1204], ["O", 0.6578, 0.3876, 0.8379], ["O", 0.6575, 0.6361, 0.8754], ["O", 0.5629, 0.2561, 0.152], ["O", 0.7088, 0.0741, 0.5727], ["Al", 0.1189, 0.7502, 0.2008], ["Al", 0.3451, 0.7236, 0.9672], ["O", 0.8067, 0.1544, 0.1248], ["Al", 0.4359, 0.5542, 0.596], ["Al", 0.4837, 0.8728, 0.2112], ["N", 0.4042, 0.5967, 0.4439], ["N", 0.3533, 0.1922, 0.596], ["N", 0.1171, 0.9589, 0.4668], ["O", 0.1265, 0.2253, 0.474], ["Y", 0.5781, 0.7362, 0.0223], ["O", 0.8908, 0.7211, 0.4478], ["Y", 0.6913, 0.36, 0.3207], ["O", 0.2909, 0.8549, 0.6506], ["Al", 0.9627, 0.3822, 0.2884], ["Al", 0.3213, 0.7395, 0.7496], ["N", 0.6726, 0.4674, 0.1426], ["Y", 0.2783, 0.8236, 0.458], ["Y", 0.6171, 0.9753, 0.4391], ["O", 0.4756, 0.4089, 0.667], ["O", 0.6844, 0.8629, 0.8961], ["Al", 0.9637, 0.3536, 0.849], ["O", 0.4388, 0.0331, 0.1832], ["Al", 0.4925, 0.1672, 0.2503], ["Al", 0.859, 0.8211, 0.326], ["O", 0.6161, 0.8931, 0.1359], ["Al", 0.8658, 0.1179, 0.2731], ["N", 0.4209, 0.355, 0.901], ["Al", 0.7806, 0.5817, 0.1551], ["O", 0.7033, 0.3277, 0.5831], ["O", 0.1242, 0.0645, 0.6757], ["N", 0.0069, 0.0621, 0.2046], ["O", 0.5671, 0.1954, 0.7279], ["Y", 0.2815, 0.3538, 0.6897], ["O", 0.2228, 0.9497, 0.2512], ["O", 0.5247, 0.971, 0.7155], ["Y", 0.4836, 0.4255, 0.0876], ["O", 0.5905, 0.1504, 0.3661], ["O", 0.7372, 0.5271, 0.4296], ["O", 0.2319, 0.2163, 0.8128], ["N", 0.2188, 0.7222, 0.8747], ["Y", 0.5988, 0.7971, 0.734], ["O", 0.0014, 0.2011, 0.8694], ["N", 0.4488, 0.7549, 0.8446], ["Al", 0.5538, 0.075, 0.8268], ["O", 0.5294, 0.38, 0.411], ["O", 0.1188, 0.4404, 0.6265], ["Al", 0.2806, 0.2311, 0.465], ["O", 0.2849, 0.3881, 0.4624], ["O", 0.8038, 0.6836, 0.6931], ["O", 0.6863, 0.1271, 0.8973], ["Y", 0.9693, 0.3334, 0.5452], ["O", 0.887, 0.9011, 0.6049], ["Y", 0.7672, 0.2067, 0.7094], ["Y", 0.7293, 0.4933, 0.6843], ["O", 0.8913, 0.3553, 0.9883]]}, "structure_after_r2scan": {"lattice_angstrom": [[12.186, -0.116, -0.147], [-0.116, 11.383, -0.188], [-0.147, -0.188, 11.291]], "sites_fractional": [["N", 0.8169, 0.9761, 0.3595], ["Al", 0.0955, 0.9698, 0.3026], ["N", 0.0536, 0.3387, 0.1713], ["N", 0.4311, 0.6052, 0.0332], ["Al", 0.8552, 0.0186, 0.5148], ["O", 0.2162, 0.7666, 0.2928], ["Y", 0.5989, 0.6422, 0.4059], ["Y", 0.0748, 0.8637, 0.6323], ["Y", 0.4695, 0.5544, 0.8405], ["Y", 0.5016, 0.269, 0.533], ["O", 0.3744, 0.8329, 0.0997], ["Al", 0.3495, 0.0371, 0.3153], ["O", 0.9568, 0.1283, 0.544], ["Y", 0.3035, 0.0059, 0.0444], ["O", 0.1446, 0.6128, 0.1333], ["Y", 0.9691, 0.1928, 0.0605], ["Al", 0.1304, 0.8417, 0.9104], ["Y", 0.3148, 0.0349, 0.7209], ["N", 0.4332, 0.9195, 0.3814], ["Y", 0.8543, 0.7483, 0.8886], ["N", 0.3684, 0.1981, 0.3477], ["N", 0.3334, 0.4403, 0.2253], ["Y", 0.3294, 0.6405, 0.2067], ["O", 0.9977, 0.4752, 0.4216], ["O", 0.3012, 0.2042, 0.0662], ["Y", 0.1738, 0.5374, 0.4949], ["O", 0.6789, 0.8009, 0.5147], ["N", 0.42, 0.0774, 0.8862], ["Y", 0.1226, 0.5993, 0.7697], ["N", 0.1731, 0.994, 0.8914], ["O", 0.8892, 0.5096, 0.2404], ["Y", 0.7098, 0.3202, 0.0296], ["N", 0.8733, 0.3665, 0.7066], ["O", 0.8739, 0.6254, 0.0303], ["O", 0.1021, 0.8463, 0.0629], ["O", 0.5513, 0.6258, 0.599], ["O", 0.5107, 0.7186, 0.252], ["Al", 0.8148, 0.7705, 0.5664], ["Y", 0.0153, 0.5011, 0.0652], ["N", 0.8681, 0.2654, 0.3505], ["Y", 0.2256, 0.2767, 0.2157], ["Al", 0.8803, 0.5696, 0.3923], ["Al", 0.3559, 0.2193, 0.9253], ["N", 0.9945, 0.8287, 0.25], ["Al", 0.5322, 0.3202, 0.7922], ["Al", 0.1201, 0.1239, 0.8242], ["Y", 0.7149, 0.9846, 0.0269], ["O", 0.7636, 0.7127, 0.2391], ["O", 0.0509, 0.4665, 0.8803], ["O", 0.1085, 0.6814, 0.5892], ["N", 0.3114, 0.579, 0.6944], ["Al", 0.3878, 0.4588, 0.3732], ["O", 0.8835, 0.916, 0.0042], ["O", 0.0243, 0.775, 0.8139], ["Al", 0.0969, 0.095, 0.5247], ["Al", 0.9812, 0.9201, 0.1175], ["O", 0.6675, 0.3536, 0.8371], ["O", 0.6385, 0.5968, 0.8287], ["O", 0.5745, 0.2716, 0.1733], ["O", 0.7384, 0.0659, 0.5873], ["Al", 0.1086, 0.7497, 0.1879], ["Al", 0.3672, 0.7382, 0.9692], ["O", 0.7987, 0.1496, 0.1255], ["Al", 0.4198, 0.5606, 0.5841], ["Al", 0.4835, 0.8778, 0.2196], ["N", 0.3616, 0.6114, 0.4368], ["N", 0.3404, 0.1916, 0.6101], ["N", 0.1353, 0.9553, 0.4593], ["O", 0.1385, 0.2245, 0.4507], ["Y", 0.6, 0.7011, 0.0686], ["O", 0.8847, 0.7179, 0.4388], ["Y", 0.6974, 0.3368, 0.3743], ["O", 0.2792, 0.8493, 0.6526], ["Al", 0.9598, 0.3729, 0.2881], ["Al", 0.3221, 0.7397, 0.7506], ["N", 0.663, 0.5026, 0.113], ["Y", 0.2966, 0.8148, 0.4564], ["Y", 0.6031, 0.9766, 0.4906], ["O", 0.4775, 0.4159, 0.6755], ["O", 0.6925, 0.8206, 0.9135], ["Al", 0.9525, 0.3532, 0.8429], ["O", 0.448, 0.0417, 0.1926], ["Al", 0.5027, 0.1749, 0.2623], ["Al", 0.8579, 0.8213, 0.3151], ["O", 0.6052, 0.8889, 0.1371], ["Al", 0.8655, 0.1099, 0.2755], ["N", 0.4327, 0.3552, 0.9038], ["Al", 0.7909, 0.5841, 0.1505], ["O", 0.6786, 0.3272, 0.569], ["O", 0.127, 0.0701, 0.6754], ["N", 0.0008, 0.062, 0.2048], ["O", 0.5551, 0.191, 0.7087], ["Y", 0.2844, 0.3575, 0.7063], ["O", 0.2242, 0.0183, 0.2348], ["O", 0.5387, 0.9564, 0.6826], ["Y", 0.4733, 0.423, 0.1004], ["O", 0.591, 0.1623, 0.3904], ["O", 0.753, 0.5232, 0.4452], ["O", 0.2344, 0.2249, 0.8314], ["N", 0.2339, 0.7309, 0.8841], ["Y", 0.6064, 0.7753, 0.738], ["O", 0.0057, 0.2059, 0.8637], ["N", 0.4513, 0.7554, 0.8357], ["Al", 0.5472, 0.0647, 0.8021], ["O", 0.5278, 0.4344, 0.4038], ["O", 0.1231, 0.4232, 0.6362], ["Al", 0.2812, 0.2337, 0.4725], ["O", 0.312, 0.391, 0.4896], ["O", 0.7989, 0.6882, 0.6931], ["O", 0.6753, 0.097, 0.8781], ["Y", 0.9728, 0.3227, 0.5494], ["O", 0.898, 0.8957, 0.5992], ["Y", 0.7458, 0.2106, 0.7134], ["Y", 0.7204, 0.496, 0.6842], ["O", 0.8798, 0.3504, 0.9824]]}, "run_times": ["r²SCAN and HSE06 on the channel's crystal in our DFT code (4 atoms): 11 s on 16 vCPUs (Intel Xeon).", "melt, quench and vibrations of the glass with PET-MAD, 6 runs (115 atoms): 1,921 to 2,009 s each on 4 vCPUs (AMD EPYC).", "r²SCAN relaxation of the glass in our DFT code, 6 runs (115 atoms): 174 to 1,419 s each on 16 vCPUs (Intel Xeon).", "levels of the glass in our DFT code, once with HSE06 and twice with dielectric-dependent PBE0, 6 runs (115 atoms): 298 to 704 s each on 16 vCPUs (Intel Xeon).", "melt and quench of the insulator on the channel with PET-MAD, 10 runs (296 atoms): 566 to 2,325 s each on 16 vCPUs (AMD EPYC, Intel Xeon).", "r²SCAN relaxation of the stack in our DFT code, 10 runs (386 atoms): 431 to 2,067 s each on 16 vCPUs (Intel Xeon)."]}